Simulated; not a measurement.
{"material": "amorphous SiO₂/largely crystalline HfO₂ with an oxide layer of 75% Al and 25% Ba", "family": "dipole layers between amorphous silica and largely crystalline hafnia", "design": {"dopant": "Ba", "codopant": "Al", "share": 75}, "added_cations_1e14_per_cm2": {"Al": 5.44, "Ba": 1.81}, "method": "Learned potentials made this structure. NEP89 quenched the two films, and PET-MAD relaxed them, and then, with every mass set to 25 u, melted the middle of the stack at 5000 K, held it at 3200 K for 4.5 ps, cooled it to 1400 K in 9 ps and then to 100 K, and relaxed it. r²SCAN at 500 eV (PAW, Γ point, dipole correction) then relaxed it for up to 12 steps, towards 0.12 eV/Å. Atoms tagged 0 stayed where the potentials put them, and those tagged 2 moved as one body. The undoped stacks' and crystalline oxides' values were calculated beforehand in the DFT code, with the same PAW files. A threshold shift is the vacuum step of a blank, which is the same stack with a layer of HfO₂, less this stack's.", "check_against_measurements": "This method missed its check: for six elements, differences between mean shifts were 0.32 V off, where 0.25 was allowed and predicting no change gives 0.44. That supports a large change's direction, and not its size. The other quantities are unchecked. Measured with Al alone, in other stacks: +40 mV for each 10¹⁴/cm² (Suarez-Segovia et al., IEEE Electron Device Letters), and +0.12 V for 0.56 nm of its oxide (Zheng et al., IEEE Transactions on Electron Devices, 2022). No measured shift was compared for Ba.", "limits": "There is no silicon channel, gate metal or fixed charge, and the layer was put at the interface by hand. The potentials have no explicit long-range electrostatics. PET-MAD's energies favour large dipoles more than r²SCAN's do, so it probably exaggerates differences between layers. The slab's free faces can set its gap. The melt's height is fixed by an assumed volume for each oxide, which the added thickness mostly repeats.", "note": "This is one small glass. Its step scatters from glass to glass by 0.6 to 1.2 V, depending on the layer, so only the mean of many is a prediction. A state's shares are as the DFT code divides it among the atoms, and another division would give other shares.", "zero_of_the_shifts": "The blank only adds HfO₂ to HfO₂, which should shift nothing, yet its vacuum step lies 0.26 ± 0.05 V from that of the stack with no layer, for an unknown cause. So the zero of these shifts is unsure by about that much, and those from the blank were mostly more negative than the measured ones.", "threshold_shift_of_all_cells_V": {"mean": -0.43, "standard_error": 0.08, "cells": 127, "mean_from_the_stack_with_no_layer": -0.165}, "r2SCAN": {"vacuum_step_hafnia_less_silica_eV": -1.431, "slab_gap_eV": 4.173, "highest_filled_state_shares": {"O": 0.95, "Si": 0.01, "Hf": 0.03, "Al": 0.01, "Ba": 0.01}, "lowest_empty_state_shares": {"O": 0.39, "Si": 0.0, "Hf": 0.61, "Al": 0.0, "Ba": 0.0}, "threshold_shift_V": -0.113, "largest_force_left_eV_per_angstrom": 0.083, "dopants": {"Al": {"effective_coordination_number": 4.08, "oxygen_bond_angstrom": 1.785, "share_of_its_oxygens_on_Si": 0.52, "share_of_its_oxygens_on_Hf": 0.43}, "Ba": {"effective_coordination_number": 7.53, "oxygen_bond_angstrom": 2.833, "share_of_its_oxygens_on_Si": 0.56, "share_of_its_oxygens_on_Hf": 0.44}}, "Si_O_Si_bridges": 42, "oxygens_on_one_Si": 12, "O_O_bonds": 0}, "structure_from_the_learned_potentials": {"cell_angstrom": [10.5, 10.5, 29.0], "elements": "O Si Si Si O O O Si O O O O O O O Si O O Si Si O O Si O O Si O O Si O Si O Si O Si O O O Si O O O O O Si Si O O O Si O O O O Si O O Si O O O O O Si O Si O Si Si Si O O O O O Hf O Hf O O Hf Hf Hf Hf Hf O O O Hf O O O O Hf O Hf O O O O O O O O O O O O O Hf O Hf Hf O Hf Hf O O O O Hf Hf O O O Hf O O Hf O Hf Hf Hf O O O Hf O O O O Hf O O O Al Ba Al O O O O O Al Al Al O O O Ba O Al O", "tags": "1110101001101010110001001000111010000111111011110110101010000101001110101111211111112121212222212212122212221221222111112111222111222211221221211111111111111111111", "positions_angstrom": [[2.037, 9.437, 14.852], [5.895, 9.747, 10.264], [10.185, 7.714, 12.686], [6.634, 8.382, 7.553], [5.449, 4.414, 13.722], [3.826, 2.789, 8.868], [6.552, 0.638, 10.818], [9.465, 2.589, 8.321], [0.504, 2.255, 7.857], [8.359, 9.747, 11.804], [0.156, 7.657, 11.105], [0.215, 10.23, 7.814], [6.702, 0.746, 13.504], [9.564, 5.928, 6.134], [4.302, 10.104, 10.051], [0.152, 10.073, 6.179], [10.459, 3.597, 12.281], [6.256, 3.392, 11.27], [8.408, 1.641, 5.884], [4.251, 2.934, 7.328], [5.741, 6.997, 7.555], [7.097, 9.156, 15.275], [5.97, 5.375, 7.476], [7.142, 5.053, 6.412], [6.239, 5.748, 11.498], [5.689, 0.572, 6.146], [8.088, 7.968, 7.01], [10.138, 7.206, 8.444], [9.148, 3.13, 13.13], [0.128, 9.176, 13.207], [5.72, 4.665, 10.367], [8.391, 1.663, 7.519], [3.198, 3.256, 10.277], [6.766, 9.087, 8.995], [2.854, 0.858, 6.192], [1.548, 0.157, 5.52], [4.211, 0.313, 5.476], [1.648, 0.582, 10.005], [9.782, 6.864, 9.989], [8.547, 7.464, 12.794], [4.088, 4.605, 10.519], [9.923, 9.069, 15.701], [1.64, 3.679, 10.268], [4.683, 4.481, 7.029], [0.446, 9.765, 14.704], [5.656, 8.314, 15.184], [6.152, 8.562, 11.396], [9.645, 2.678, 9.932], [3.076, 2.492, 6.267], [6.501, 4.46, 12.513], [10.013, 5.279, 10.271], [6.43, 4.784, 8.912], [8.262, 7.381, 10.259], [9.149, 4.119, 7.924], [7.754, 8.229, 11.578], [2.651, 0.53, 7.802], [2.928, 10.062, 12.28], [9.586, 7.378, 6.91], [9.504, 0.503, 5.486], [8.792, 3.213, 5.485], [6.974, 1.133, 5.295], [3.402, 1.954, 11.279], [6.045, 9.573, 6.64], [3.064, 0.349, 10.87], [5.433, 1.809, 7.183], [8.686, 4.574, 6.43], [8.645, 1.818, 12.334], [7.549, 0.634, 12.142], [0.072, 3.826, 10.682], [1.196, 0.878, 8.436], [7.999, 4.313, 13.064], [10.424, 8.464, 6.013], [8.419, 5.065, 19.782], [6.402, 0.453, 18.727], [8.115, 1.042, 16.264], [8.587, 6.621, 18.415], [10.18, 1.306, 21.889], [4.952, 1.593, 17.868], [4.795, 5.253, 19.712], [2.671, 5.387, 18.343], [8.143, 1.483, 18.204], [3.292, 3.856, 19.599], [10.312, 9.296, 19.674], [6.88, 9.188, 19.488], [6.68, 5.085, 23.278], [3.77, 0.201, 18.459], [4.932, 9.037, 23.642], [4.923, 2.65, 19.997], [4.932, 7.669, 22.172], [7.626, 8.48, 17.819], [3.176, 3.834, 21.692], [6.68, 6.553, 21.883], [10.184, 3.834, 21.695], [10.18, 5.083, 23.281], [3.178, 1.305, 21.887], [2.616, 4.429, 16.434], [4.927, 3.788, 23.643], [1.433, 9.034, 23.644], [5.849, 6.895, 14.447], [10.179, 6.553, 21.888], [4.705, 9.342, 14.378], [1.432, 3.787, 23.655], [1.429, 0.976, 23.704], [8.43, 0.98, 23.703], [3.008, 7.956, 18.02], [8.426, 6.232, 23.702], [6.687, 3.832, 21.695], [4.931, 0.978, 23.696], [5.049, 8.191, 19.787], [4.931, 2.419, 22.171], [6.688, 9.082, 21.689], [10.061, 3.75, 19.469], [1.43, 7.668, 22.169], [1.429, 6.23, 23.702], [8.431, 7.67, 22.17], [1.287, 6.913, 17.969], [1.52, 6.195, 16.085], [1.44, 2.971, 15.981], [3.586, 3.086, 17.707], [1.374, 10.396, 19.568], [10.18, 10.33, 23.275], [3.047, 9.28, 19.532], [1.416, 3.078, 19.98], [9.81, 2.622, 17.672], [3.182, 6.554, 21.887], [6.682, 10.334, 23.274], [10.182, 9.083, 21.688], [8.738, 10.452, 19.392], [6.578, 4.238, 19.591], [8.438, 7.882, 20.112], [1.429, 2.421, 22.178], [8.432, 2.423, 22.176], [3.179, 10.33, 23.274], [8.435, 3.788, 23.653], [10.435, 5.45, 18.441], [6.691, 3.006, 17.974], [3.179, 5.082, 23.279], [6.684, 1.304, 21.884], [1.412, 7.781, 20.045], [4.932, 6.23, 23.705], [8.434, 9.037, 23.645], [4.682, 6.635, 17.99], [3.179, 9.082, 21.687], [4.47, 5.449, 16.272], [8.424, 2.587, 20.018], [4.451, 5.784, 14.384], [7.264, 4.612, 15.745], [6.793, 0.482, 15.216], [0.373, 6.511, 13.476], [2.87, 4.738, 14.398], [0.365, 0.864, 14.892], [9.377, 3.112, 14.718], [6.64, 5.871, 18.196], [10.346, 2.227, 15.892], [8.445, 8.37, 16.204], [1.798, 6.191, 14.314], [5.238, 8.031, 16.715], [8.618, 6.62, 16.387], [3.213, 7.11, 13.758], [3.139, 1.531, 14.309], [5.343, 1.228, 15.958], [3.193, 8.887, 13.644], [10.185, 8.079, 18.091]]}, "structure_after_r2SCAN": {"cell_angstrom": [10.5, 10.5, 29.0], "elements": "O Si Si Si O O O Si O O O O O O O Si O O Si Si O O Si O O Si O O Si O Si O Si O Si O O O Si O O O O O Si Si O O O Si O O O O Si O O Si O O O O O Si O Si O Si Si Si O O O O O Hf O Hf O O Hf Hf Hf Hf Hf O O O Hf O O O O Hf O Hf O O O O O O O O O O O O O Hf O Hf Hf O Hf Hf O O O O Hf Hf O O O Hf O O Hf O Hf Hf Hf O O O Hf O O O O Hf O O O Al Ba Al O O O O O Al Al Al O O O Ba O Al O", "tags": "1110101001101010110001001000111010000111111011110110101010000101001110101111211111112121212222212212122212221221222111112111222111222211221221211111111111111111111", "positions_angstrom": [[2.18, 9.349, 14.82], [5.948, 9.754, 10.278], [10.29, 7.68, 12.665], [6.634, 8.382, 7.553], [5.603, 4.345, 13.71], [3.826, 2.789, 8.868], [6.64, 0.633, 10.814], [9.465, 2.589, 8.321], [0.504, 2.255, 7.857], [8.469, 9.734, 11.752], [0.218, 7.622, 11.076], [0.215, 10.23, 7.814], [6.847, 0.725, 13.482], [9.564, 5.928, 6.134], [4.361, 10.125, 10.053], [0.152, 10.073, 6.179], [10.584, 3.579, 12.248], [6.335, 3.358, 11.246], [8.408, 1.641, 5.884], [4.251, 2.934, 7.328], [5.741, 6.997, 7.555], [7.265, 9.104, 15.203], [5.97, 5.375, 7.476], [7.142, 5.053, 6.412], [6.32, 5.713, 11.499], [5.689, 0.572, 6.146], [8.088, 7.968, 7.01], [10.138, 7.206, 8.444], [9.29, 3.089, 13.096], [0.246, 9.14, 13.173], [5.763, 4.639, 10.38], [8.391, 1.663, 7.519], [3.223, 3.254, 10.276], [6.766, 9.087, 8.995], [2.854, 0.858, 6.192], [1.548, 0.157, 5.52], [4.211, 0.313, 5.476], [1.672, 0.57, 10.004], [9.812, 6.843, 9.981], [8.647, 7.464, 12.783], [4.136, 4.577, 10.556], [10.087, 9.025, 15.674], [1.676, 3.693, 10.204], [4.683, 4.481, 7.029], [0.602, 9.715, 14.663], [5.823, 8.266, 15.111], [6.232, 8.578, 11.418], [9.667, 2.672, 9.929], [3.076, 2.492, 6.267], [6.63, 4.414, 12.484], [10.025, 5.259, 10.256], [6.43, 4.784, 8.912], [8.297, 7.358, 10.263], [9.149, 4.119, 7.924], [7.837, 8.227, 11.576], [2.651, 0.53, 7.802], [3.012, 10.028, 12.261], [9.586, 7.378, 6.91], [9.504, 0.503, 5.486], [8.792, 3.213, 5.485], [6.974, 1.133, 5.295], [3.42, 1.947, 11.273], [6.045, 9.573, 6.64], [3.098, 0.34, 10.857], [5.433, 1.809, 7.183], [8.686, 4.574, 6.43], [8.782, 1.783, 12.3], [7.671, 0.616, 12.106], [0.118, 3.819, 10.649], [1.196, 0.878, 8.436], [8.136, 4.263, 13.01], [10.424, 8.464, 6.013], [8.656, 4.982, 19.706], [6.651, 0.391, 18.678], [8.335, 0.976, 16.209], [8.824, 6.543, 18.342], [10.435, 1.232, 21.817], [5.191, 1.529, 17.833], [5.021, 5.178, 19.644], [2.879, 5.304, 18.284], [8.385, 1.411, 18.147], [3.526, 3.783, 19.524], [10.554, 9.21, 19.603], [7.122, 9.125, 19.422], [6.935, 5.011, 23.206], [4.032, 0.128, 18.438], [5.186, 8.963, 23.57], [5.17, 2.583, 19.927], [5.186, 7.595, 22.1], [7.84, 8.408, 17.755], [3.43, 3.76, 21.62], [6.934, 6.478, 21.811], [10.438, 3.76, 21.623], [10.434, 5.009, 23.209], [3.432, 1.231, 21.815], [2.819, 4.361, 16.374], [5.182, 3.714, 23.571], [1.687, 8.959, 23.572], [6.002, 6.852, 14.36], [10.434, 6.479, 21.816], [4.839, 9.281, 14.333], [1.687, 3.713, 23.583], [1.684, 0.902, 23.632], [8.684, 0.906, 23.631], [3.243, 7.872, 17.951], [8.681, 6.157, 23.63], [6.942, 3.758, 21.623], [5.186, 0.904, 23.624], [5.296, 8.104, 19.722], [5.185, 2.345, 22.099], [6.942, 9.008, 21.617], [10.302, 3.677, 19.408], [1.684, 7.594, 22.097], [1.683, 6.156, 23.63], [8.685, 7.596, 22.098], [1.514, 6.841, 17.903], [1.711, 6.123, 16.022], [1.638, 2.909, 15.921], [3.827, 3.022, 17.629], [1.617, 10.297, 19.465], [10.435, 10.256, 23.203], [3.291, 9.191, 19.461], [1.659, 2.999, 19.918], [10.04, 2.564, 17.608], [3.436, 6.48, 21.815], [6.937, 10.26, 23.202], [10.437, 9.009, 21.616], [8.987, 10.371, 19.317], [6.81, 4.17, 19.525], [8.683, 7.801, 20.039], [1.684, 2.347, 22.106], [8.687, 2.349, 22.104], [3.434, 10.256, 23.202], [8.69, 3.714, 23.581], [10.675, 5.372, 18.38], [6.931, 2.933, 17.916], [3.434, 5.008, 23.207], [6.938, 1.23, 21.812], [1.647, 7.698, 19.979], [5.186, 6.156, 23.633], [8.688, 8.963, 23.573], [4.913, 6.567, 17.928], [3.434, 9.008, 21.615], [4.664, 5.398, 16.204], [8.68, 2.506, 19.954], [4.609, 5.736, 14.327], [7.439, 4.545, 15.707], [7.006, 0.427, 15.181], [0.502, 6.479, 13.443], [3.035, 4.683, 14.333], [0.546, 0.814, 14.838], [9.546, 3.064, 14.677], [6.871, 5.789, 18.136], [10.543, 2.175, 15.832], [8.611, 8.305, 16.127], [1.946, 6.126, 14.246], [5.465, 7.959, 16.652], [8.805, 6.559, 16.314], [3.356, 7.05, 13.681], [3.365, 1.472, 14.262], [5.559, 1.154, 15.929], [3.327, 8.826, 13.601], [10.413, 8.0, 18.021]]}, "run_times": ["melt and quench of 2 cells with the learned potential PET-MAD, 64 runs (163 atoms): 2,420 to 5,878 s each on 4 vCPUs (AMD EPYC, Intel Xeon).", "r²SCAN relaxation, 127 runs (163 atoms): 106 to 1,000 s each on 16 vCPUs (AMD EPYC, Intel Xeon).", "HSE06 single point, 4 runs (163 atoms): 404 to 1,352 s each on 16 vCPUs (AMD EPYC, Intel Xeon)."]}